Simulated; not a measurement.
{"formula": "La6Ir2In", "space_group": "C2/m", "property": "Mössbauer parameters", "of": {"nucleus": "193Ir"}, "method": {"name": "r²SCAN", "program": "dft", "known_error": "These runs use's own PAW data, which differ from the ground state's."}, "notes": ["Spin–orbit coupling is left out, which can move the gradients at and beside Ir and In. In our tests it moved some heavy elements' by next to nothing, and Bi's in Bi₂Se₃ by over half."], "values": {"sites": {"Ir": {"isomer_shift_mm_per_s": 2.51, "quadrupole_splitting_mm_per_s": 4.65, "Vzz_1e21_V_per_m2": 29.9, "asymmetry": 0.24, "Vzz_axis": "towards a neighbouring La"}}}, "structure": {"cell": {"a": 11.337, "b": 5.033, "c": 9.502, "beta": 96.17}, "sites": [["La", "4i", 0.0913, 0, 0.3602], ["La", "4i", 0.2998, 0, 0.8952], ["La", "4i", 0.39, 0, 0.3279], ["Ir", "4i", 0.2565, 0, 0.6162], ["In", "2a", 0, 0, 0]], "relaxed_in": "r²SCAN", "starting_structure": "a calculated one from the Alexandria database"}, "ground_state": {"method": "r²SCAN", "program": "dft", "energy_above_hull_meV_per_atom": 77, "magnetic_order": "none"}, "notes_on_the_results": {"notes": ["The parameters are for atoms at rest. Velocities are for the γ ray of 73 keV. The splitting has the sign of eQVzz, for the ground level's tabulated quadrupole moment Q of +751 mb (Stone, IAEA, INDC(NDS)-0833, 2021).", "By Löwdin's projections in the DFT code, Ir's d orbitals hold 7.99 electrons, and dxy + dx²−y² − (dxz + dyz)/2 − dz² is +0.08, with z along the axis of Vzz. These counts move charge from anions to cations, so they compare only between sites with like neighbours, and to about 0.03 electron. A positive imbalance makes Vzz more positive, but uneven p orbitals, which aren't counted, often outweigh it.", "The isomer shift is against Ir metal, from the density at the nucleus by a straight line that is fitted to the measured shifts of 7 sites. So few sites make the known error itself unsure, and five of them are complex ions, which we calculated in salts of our own choice."]}, "run_times": {"this_property": ["r²SCAN single point with electric field gradients (9 atoms, 1,512 k-points): 2.1 min on 16 vCPUs (Intel Xeon).", "r²SCAN single point with electric field gradients on a coarser k-mesh as a check (9 atoms, 800 k-points): 3.4 min on 4 vCPUs (Intel Xeon).", "r²SCAN single point (9 atoms, 360 k-points): 18 s on 16 vCPUs (Intel Xeon).", "Together these used 52 vCPU-minutes."]}}